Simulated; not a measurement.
{"material": "amorphous SiO₂/largely crystalline HfO₂ with an oxide layer of Tl, at 10.9×10¹⁴ cations/cm²", "family": "thinner and thicker dipole layers between amorphous silica and largely crystalline hafnia", "design": {"dopant": "Tl", "codopant": null, "share": 50, "cations": 12}, "added_cations_1e14_per_cm2": {"Tl": 10.88}, "method": "Learned potentials made this structure. NEP89 quenched the two films, and PET-MAD relaxed them, and then, with every mass set to 25 u, melted the middle of the stack at 5000 K, held it at 3200 K for 4.5 ps, cooled it to 1400 K in 9 ps and then to 100 K, and relaxed it. r²SCAN at 500 eV (PAW, Γ point, dipole correction) then relaxed it for up to 12 steps, towards 0.12 eV/Å. Atoms tagged 0 stayed where the potentials put them, and those tagged 2 moved as one body. The undoped stacks' and crystalline oxides' values were calculated beforehand in the DFT code, with the same PAW files. A threshold shift is the vacuum step of a blank, which is the same stack with a layer of HfO₂, less this stack's. The blank's layer has as many cations as this one. What HSE06 adds to the blank is taken from a blank with eight. No cell was tested for whether bonds still join the silica to the hafnia.", "check_against_measurements": "At this dose the method failed its check. With La, Al and Y, mean shifts from the blank were 0.37 V off, where predicting no shift gives 0.29, though the three came out in the measured order. From the stack with no layer, which wasn't the check's zero, they were 0.20 V off. The measured values were interpolated or scaled from other doses, and the other elements and quantities are unchecked at this one. No measured shift was compared for Tl.", "limits": "There is no silicon channel, gate metal or fixed charge, and the layer was put at the interface by hand. The potentials have no explicit long-range electrostatics. PET-MAD's energies favour large dipoles more than r²SCAN's do, so it probably exaggerates differences between layers. The slab's free faces can set its gap. The melt's height is fixed by an assumed volume for each oxide, which the added thickness mostly repeats.", "note": "This is one small glass. Its step scatters from glass to glass by 0.6 to 1.2 V, depending on the layer, so only the mean of many is a prediction. A state's shares are as the DFT code divides it among the atoms, and another division would give other shares.", "zero_of_the_shifts": "The blank only adds HfO₂ to HfO₂, which should shift nothing, yet its vacuum step lies 0.41 ± 0.05 V from that of the stack with no layer, for an unknown cause. So the zero of these shifts is unsure by about that much, and those from the blank were mostly more negative than the measured ones.", "threshold_shift_of_all_cells_V": {"mean": -1.462, "standard_error": 0.076, "cells": 119, "mean_from_the_stack_with_no_layer": -1.042}, "r2SCAN": {"vacuum_step_hafnia_less_silica_eV": 0.498, "slab_gap_eV": 2.318, "highest_filled_state_shares": {"Si": 0.0, "O": 0.64, "Hf": 0.03, "Tl": 0.32}, "lowest_empty_state_shares": {"Si": 0.03, "O": 0.26, "Hf": 0.01, "Tl": 0.7}, "threshold_shift_V": -2.41, "largest_force_left_eV_per_angstrom": 0.43, "dopants": {"Tl": {"effective_coordination_number": 3.13, "oxygen_bond_angstrom": 2.597, "share_of_its_oxygens_on_Si": 0.46, "share_of_its_oxygens_on_Hf": 0.67}}, "Si_O_Si_bridges": 43, "oxygens_on_one_Si": 9, "O_O_bonds": 0}, "structure_from_the_learned_potentials": {"cell_angstrom": [10.5, 10.5, 30.0], "elements": "Si O Si O O O O O O Si O O O O Si Si O Si O Si O O O O Si O Si Si O O Si O O Si Si Si O O O Si O Si O O O Si Si Si Si O O O O O O O O O O O Si Si O O Si O O Si O O O O O O O Hf Hf O O Hf O O O Hf O O Hf O Hf O O Hf O Hf O O Hf Hf O O Hf O O Hf O O O O Hf Hf Hf O O O O O Hf O Hf O O O O O O O O Hf Hf O O O Hf Hf Hf O O O O O O Hf Hf O O Tl O Tl Tl O Tl Tl Tl O Tl Tl O O Tl Tl Tl Tl", "tags": "000101000011010100011110011110011111011001010010000110010001110111100011112121111121212121212111112212112121222211122122222112111221221212221222111111111111111111", "positions_angstrom": [[9.522, 5.212, 6.258], [1.116, 10.161, 7.469], [8.882, 2.516, 6.251], [1.436, 1.755, 13.836], [2.77, 6.05, 5.426], [7.2, 0.643, 12.809], [8.828, 3.955, 5.474], [6.67, 3.954, 8.824], [2.35, 8.626, 5.544], [1.227, 9.735, 5.879], [4.343, 0.142, 17.124], [2.094, 10.201, 12.274], [7.623, 1.512, 5.984], [4.437, 8.28, 9.904], [9.323, 7.994, 6.198], [3.414, 4.429, 8.981], [2.025, 3.406, 5.163], [4.542, 7.228, 8.709], [2.175, 1.933, 7.214], [2.924, 0.437, 11.066], [8.488, 0.97, 10.464], [0.796, 1.908, 9.344], [0.287, 3.372, 11.547], [5.944, 7.46, 7.89], [6.15, 8.318, 6.51], [2.598, 2.03, 11.259], [2.952, 0.51, 16.421], [10.232, 7.977, 9.242], [2.577, 0.13, 9.488], [8.635, 5.38, 7.626], [1.447, 2.0, 5.757], [6.699, 9.579, 10.111], [6.227, 2.193, 10.77], [5.35, 9.144, 10.941], [9.314, 4.102, 11.592], [1.41, 2.89, 10.517], [1.71, 0.561, 5.036], [4.281, 3.104, 9.281], [5.707, 8.26, 12.214], [3.375, 7.465, 5.994], [9.518, 6.581, 5.416], [7.532, 1.647, 11.632], [7.717, 8.217, 6.09], [4.304, 5.745, 9.343], [3.365, 7.484, 7.619], [2.111, 4.739, 6.14], [1.522, 0.11, 13.774], [8.258, 4.146, 8.601], [6.875, 0.624, 7.15], [3.033, 4.495, 7.435], [9.944, 7.774, 7.704], [4.464, 10.489, 11.269], [8.276, 2.983, 12.199], [5.924, 9.937, 6.603], [8.842, 2.826, 7.849], [9.274, 9.065, 9.902], [4.935, 7.755, 5.539], [0.576, 4.932, 6.638], [10.242, 9.147, 5.51], [0.716, 7.188, 10.093], [8.102, 10.172, 9.599], [5.817, 2.661, 9.279], [5.98, 1.523, 8.143], [8.948, 4.38, 10.022], [1.653, 2.814, 15.045], [9.262, 5.402, 12.491], [2.728, 10.299, 14.922], [1.67, 0.915, 8.366], [10.326, 1.927, 5.88], [8.086, 10.448, 7.996], [2.103, 4.242, 9.913], [0.139, 9.934, 14.115], [0.134, 1.348, 19.09], [1.407, 8.882, 21.084], [1.422, 4.716, 24.959], [1.397, 10.242, 19.553], [8.428, 6.161, 23.429], [0.417, 2.724, 16.091], [8.482, 6.416, 21.335], [10.123, 7.746, 20.671], [3.06, 9.098, 19.152], [1.359, 1.114, 21.293], [6.671, 2.325, 22.953], [10.342, 2.452, 20.775], [1.416, 2.273, 24.897], [1.43, 3.728, 21.19], [3.171, 3.568, 24.536], [1.525, 6.402, 21.283], [6.672, 3.575, 24.54], [6.729, 3.754, 19.357], [4.926, 9.967, 24.956], [3.14, 2.557, 20.899], [10.169, 7.568, 22.938], [3.217, 7.761, 20.791], [8.442, 1.743, 21.137], [5.166, 8.874, 20.483], [3.452, 5.159, 16.061], [4.628, 10.491, 19.347], [6.676, 10.295, 23.143], [8.428, 9.973, 24.954], [6.522, 2.308, 20.709], [3.176, 5.039, 23.144], [4.863, 4.906, 17.479], [6.81, 7.556, 20.84], [10.172, 10.294, 23.132], [4.877, 3.619, 21.046], [3.17, 2.318, 22.948], [3.297, 7.055, 15.87], [4.926, 0.91, 23.434], [10.175, 8.822, 24.522], [1.423, 0.907, 23.421], [10.164, 2.322, 22.942], [2.998, 1.247, 19.313], [0.074, 3.732, 19.091], [10.458, 6.416, 19.201], [8.424, 2.28, 24.905], [4.926, 6.158, 23.433], [3.026, 3.713, 19.227], [3.177, 8.82, 24.526], [6.686, 7.573, 22.947], [3.179, 7.567, 22.943], [3.177, 10.291, 23.135], [4.92, 4.719, 24.964], [8.303, 8.802, 20.392], [10.48, 9.003, 18.974], [1.425, 7.525, 24.892], [4.808, 1.059, 21.222], [1.396, 2.652, 17.904], [1.529, 5.187, 19.622], [8.435, 7.529, 24.904], [6.674, 5.046, 23.15], [4.908, 6.384, 21.314], [8.423, 0.914, 23.427], [1.424, 6.153, 23.425], [4.996, 5.041, 19.536], [4.918, 2.276, 24.91], [6.458, 6.462, 19.214], [4.93, 7.526, 24.902], [8.425, 4.724, 24.961], [10.174, 5.04, 23.14], [6.307, 1.063, 19.104], [6.68, 8.823, 24.532], [10.171, 3.569, 24.532], [1.426, 9.967, 24.947], [1.848, 4.67, 17.325], [0.814, 7.668, 16.826], [4.95, 4.868, 14.55], [8.097, 8.865, 12.967], [0.693, 6.763, 12.64], [1.629, 0.389, 17.326], [4.813, 8.812, 14.58], [6.255, 2.66, 17.12], [4.063, 6.031, 12.545], [2.239, 4.206, 14.556], [9.064, 1.07, 15.04], [4.701, 2.616, 13.589], [3.266, 6.365, 19.32], [2.905, 2.183, 16.07], [8.467, 10.058, 18.299], [5.172, 7.736, 17.504], [8.557, 5.208, 18.124], [7.326, 5.351, 14.64]]}, "structure_after_r2SCAN": {"cell_angstrom": [10.5, 10.5, 30.0], "elements": "Si O Si O O O O O O Si O O O O Si Si O Si O Si O O O O Si O Si Si O O Si O O Si Si Si O O O Si O Si O O O Si Si Si Si O O O O O O O O O O O Si Si O O Si O O Si O O O O O O O Hf Hf O O Hf O O O Hf O O Hf O Hf O O Hf O Hf O O Hf Hf O O Hf O O Hf O O O O Hf Hf Hf O O O O O Hf O Hf O O O O O O O O Hf Hf O O O Hf Hf Hf O O O O O O Hf Hf O O Tl O Tl Tl O Tl Tl Tl O Tl Tl O O Tl Tl Tl Tl", "tags": "000101000011010100011110011110011111011001010010000110010001110111100011112121111121212121212111112212112121222211122122222112111221221212221222111111111111111111", "positions_angstrom": [[9.522, 5.212, 6.258], [1.116, 10.161, 7.469], [8.882, 2.516, 6.251], [1.173, 1.683, 13.581], [2.77, 6.05, 5.426], [7.307, 0.548, 12.701], [8.828, 3.955, 5.474], [6.67, 3.954, 8.824], [2.35, 8.626, 5.544], [1.227, 9.735, 5.879], [4.199, 0.379, 16.841], [2.027, 10.158, 12.081], [7.623, 1.512, 5.984], [4.488, 8.271, 9.92], [9.323, 7.994, 6.198], [3.411, 4.433, 8.985], [2.025, 3.406, 5.163], [4.542, 7.228, 8.709], [2.175, 1.933, 7.214], [2.943, 0.446, 10.996], [8.532, 0.987, 10.393], [0.784, 1.88, 9.347], [0.271, 3.389, 11.511], [5.944, 7.46, 7.89], [6.15, 8.318, 6.51], [2.607, 2.034, 11.217], [2.8, 0.668, 16.124], [10.272, 7.961, 9.244], [2.67, 0.166, 9.404], [8.635, 5.38, 7.626], [1.447, 2.0, 5.757], [6.716, 9.579, 10.086], [6.248, 2.166, 10.743], [5.384, 9.173, 10.948], [9.288, 4.096, 11.592], [1.4, 2.889, 10.503], [1.71, 0.561, 5.036], [4.286, 3.112, 9.279], [5.712, 8.396, 12.296], [3.375, 7.465, 5.994], [9.518, 6.581, 5.416], [7.569, 1.625, 11.576], [7.717, 8.217, 6.09], [4.294, 5.751, 9.338], [3.365, 7.484, 7.619], [2.111, 4.739, 6.14], [1.441, 0.053, 13.576], [8.258, 4.146, 8.601], [6.875, 0.624, 7.15], [3.033, 4.495, 7.435], [9.944, 7.774, 7.704], [4.484, 10.52, 11.238], [8.28, 2.947, 12.172], [5.924, 9.937, 6.603], [8.842, 2.826, 7.849], [9.294, 9.052, 9.876], [4.935, 7.755, 5.539], [0.576, 4.932, 6.638], [10.242, 9.147, 5.51], [0.681, 7.106, 10.114], [8.124, 10.158, 9.59], [5.817, 2.663, 9.274], [5.98, 1.523, 8.143], [8.929, 4.404, 10.022], [1.429, 2.865, 14.659], [9.21, 5.352, 12.537], [2.684, 10.386, 14.667], [1.67, 0.915, 8.366], [10.326, 1.927, 5.88], [8.086, 10.448, 7.996], [2.082, 4.23, 9.877], [0.112, 9.772, 13.942], [-0.07, 1.587, 18.698], [1.196, 9.122, 20.696], [1.199, 4.983, 24.563], [1.188, 10.466, 19.173], [8.204, 6.428, 23.032], [0.181, 2.887, 15.687], [8.256, 6.675, 20.928], [9.9, 7.992, 20.302], [2.861, 9.3, 18.763], [1.127, 1.365, 20.896], [6.447, 2.593, 22.557], [10.104, 2.692, 20.389], [1.193, 2.54, 24.5], [1.188, 3.982, 20.822], [2.948, 3.836, 24.139], [1.292, 6.651, 20.884], [6.449, 3.842, 24.143], [6.601, 4.047, 18.999], [4.702, 10.234, 24.559], [2.895, 2.789, 20.494], [9.946, 7.835, 22.542], [3.002, 7.976, 20.39], [8.219, 1.98, 20.758], [4.949, 9.125, 20.14], [3.2, 5.186, 15.71], [4.446, 10.73, 19.015], [6.452, 10.562, 22.746], [8.205, 10.24, 24.557], [6.315, 2.586, 20.331], [2.952, 5.306, 22.747], [4.615, 5.006, 17.113], [6.58, 7.814, 20.449], [9.949, 10.562, 22.736], [4.606, 3.885, 20.535], [2.947, 2.585, 22.551], [3.082, 7.032, 15.265], [4.702, 1.177, 23.037], [9.952, 9.089, 24.125], [1.2, 1.174, 23.024], [9.941, 2.589, 22.545], [2.804, 1.416, 18.965], [-0.218, 3.981, 18.704], [10.22, 6.666, 18.814], [8.2, 2.547, 24.509], [4.702, 6.425, 23.036], [2.596, 3.828, 18.754], [2.954, 9.088, 24.129], [6.462, 7.841, 22.55], [2.956, 7.834, 22.547], [2.954, 10.558, 22.739], [4.696, 4.986, 24.567], [8.082, 9.082, 20.058], [10.23, 9.257, 18.597], [1.202, 7.792, 24.495], [4.602, 1.34, 20.847], [1.129, 2.886, 17.543], [1.269, 5.414, 19.251], [8.212, 7.797, 24.508], [6.451, 5.313, 22.754], [4.708, 6.639, 20.908], [8.2, 1.181, 23.031], [1.201, 6.42, 23.028], [4.862, 5.35, 19.111], [4.695, 2.543, 24.513], [6.241, 6.78, 18.769], [4.707, 7.793, 24.506], [8.201, 4.991, 24.564], [9.951, 5.307, 22.743], [6.114, 1.333, 18.738], [6.457, 9.09, 24.135], [9.948, 3.837, 24.135], [1.203, 10.234, 24.55], [1.544, 4.89, 16.865], [0.665, 7.904, 16.533], [4.79, 4.83, 14.256], [8.643, 8.713, 12.725], [0.62, 6.623, 12.927], [1.435, 0.536, 16.958], [5.574, 10.024, 14.242], [6.206, 2.916, 16.786], [3.76, 6.611, 12.703], [2.053, 4.217, 14.096], [8.98, 1.028, 15.022], [4.639, 2.701, 13.45], [3.036, 6.536, 18.932], [2.691, 2.329, 15.711], [8.126, 10.12, 17.947], [4.727, 8.011, 16.844], [8.359, 5.493, 17.72], [6.908, 5.897, 14.425]]}, "run_times": ["melt and quench of 2 cells with the learned potential PET-MAD, 64 runs (162 atoms): 2,665 to 5,609 s each on 4 vCPUs (AMD EPYC, Intel Xeon).", "r²SCAN relaxation, 119 runs (162 atoms): 107 to 829 s each on 16 vCPUs (AMD EPYC, Intel Xeon).", "HSE06 single point, 4 runs (162 atoms): 426 to 900 s each on 16 vCPUs (AMD EPYC, Intel Xeon)."]}